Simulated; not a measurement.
{"material": "Al0.67Sc0.33N with La on 4.17% of the cation sites, stress-free", "wanted": "its permittivity, stiffness and piezoelectric constants", "series": ["Wurtzites with 2 La on cation sites, in a cell of 48 formula units, stress-free: the host changes", "Al0.67Sc0.33N with 2 X on cation sites, in a cell of 48 formula units, stress-free: the element X changes", "Al0.67Sc0.33N with n La on cation sites, in a cell of 48 formula units, stress-free: the number n changes"], "method": "Plane-wave PAW DFT in our DFT code, at 0 K, in a neutral periodic cell of 48 formula units, Al30Sc16La2N48, with a smooth cutoff centred at 570 eV (510 in HSE06). Structures were searched with the learned potential PET-MAD, and relaxed on the forces of r²SCAN+rVV10. The cations are in one fixed quasi-random arrangement. The cell's a and c are relaxed, and it keeps its hexagonal shape. Values in r²SCAN, PBEsol, LDA and HSE06 are each relaxed again in that functional, on its own lattice. Gaps are between the last filled and the first empty level on four k-points that include Γ, after a search for lower electronic states. Optical permittivities and Born charges are by perturbation theory, on k-points that our DFT code refines. The ions' harmonic response, the stiffness and the Berry phases are by finite differences on the k-point (¼, ¼, ¼), and in HSE06 on those four points.", "definitions": "Permittivities are relative and at fixed strain, stiffnesses are at fixed field, and piezoelectric constants are the proper ones. All are those of one domain, with no part from moving walls, hopping defects or a change of phase. Axis 3 is c, from a cation to the anion that it bonds along c, and the tensors are averaged about it. d33f = e33/C33 and e31f = e31 − e33·C13/C33 are a clamped film's, kt² = e33²/(e33² + ε₀·ε33·C33), and the sound speed is the longitudinal one at open circuit. The effective polar frequency is that at which one vibration with all the Born charges' strength would give the ions' part of the permittivity. The shifts are means along axis 3, for a field or a strain along it, and linearity is tested only there. Coordinations are Hoppe's effective ones.", "known_errors": ["Mean errors of r²SCAN+rVV10 against measurements at room temperature, with marks that were set beforehand: undoped wurtzites' stiffness, 5% on 15 values (mark 10%); undoped wurtzites' piezoelectric constants, 17% on 6 values (mark 20%); undoped wurtzites' static permittivity, 8% on 5 values (mark 15%); AlScN's stiffness, 5% on 14 values (mark 10%) and 8% on 6 changes with doping (mark 50%); AlScN's piezoelectric constants e, 10% on 11 values (mark 20%) and 22% on 2 changes with doping (mark 50%); AlScN's piezoelectric constants d, 13% on 7 values (mark 30%); d33 in wurtzite alloys other than AlScN, 57% on 4 values (mark 30%), which misses; their gain in d33, 37% on 6 changes with doping (mark 50%); AlN alloys' coupling, 36% on 7 values (mark 30%) and 65% on 2 changes with doping (mark 50%), which misses; AlN alloys' sound speed, 6% on 5 values (mark 7%) and 20% on 3 changes with doping (mark 50%); AlN alloys' static permittivity, 19% on 8 values (mark 20%); wurtzites' optical permittivity, 12% on 11 values (mark 10%) and 37% on 5 changes with doping (mark 50%), which misses.", "For AlN and its alloys alone, the sizes were off by these amounts: static permittivity −35 to +15% (9 values); constants e −13 to +24% (14 values); constants d −22 to +28% (9 values); coupling −4 to +94% (7 values); stiffness −16 to +14% (19 values); optical permittivity −6 to −3% (3 values).", "Most alloys' measured values are films' or resonators', and laboratories differ by up to about half, so that error may not all be the method's. Strained films, GaN's piezoelectric constants and hosts other than AlN, GaN and ZnO weren't checked against measurements.", "Against denser k-meshes, in three alloys, the semilocal permittivities, stiffnesses and e33 moved by 0.2% at most, and the shears' e by under 2%.", "In 8 polar cells VASP, along our DFT code's patterns of shifts, differed on average by 12.6% in the ions' part of ε33, 1.2% in e33 and 0.3% in C33.", "In 12 nitride alloys, the standard deviation between two or three quasi-random arrangements was 0 to 8% in e33, 1 to 12% in d33f and 0 to 5% in ε33."], "phases": {"wurtzite": {"static_permittivity_33": {"r²SCAN+rVV10": 14.35, "r²SCAN": 14.39, "PBEsol": 15.42, "LDA": 15.16, "HSE06": 14.13}, "static_permittivity_11": {"r²SCAN+rVV10": 10.34, "r²SCAN": 10.38, "PBEsol": 10.94, "LDA": 10.77, "HSE06": 10.05}, "optical_permittivity_33": {"r²SCAN+rVV10": 5.39, "r²SCAN": 5.36, "PBEsol": 5.92, "LDA": 5.88, "HSE06": 5.1}, "optical_permittivity_11": {"r²SCAN+rVV10": 5.22, "r²SCAN": 5.19, "PBEsol": 5.69, "LDA": 5.66, "HSE06": 4.94}, "e33_C_per_m2": {"r²SCAN+rVV10": 2.47, "r²SCAN": 2.38, "PBEsol": 2.64, "LDA": 2.76, "HSE06": 2.47}, "e31_C_per_m2": {"r²SCAN+rVV10": -0.68, "r²SCAN": -0.66, "PBEsol": -0.71, "LDA": -0.75, "HSE06": -0.68}, "e15_C_per_m2": {"r²SCAN+rVV10": -0.34, "r²SCAN": -0.32, "PBEsol": -0.34, "LDA": -0.36, "HSE06": -0.32}, "d33_pm_per_V": {"r²SCAN+rVV10": 22.0, "r²SCAN": 20.3, "PBEsol": 28.6, "LDA": 30.2, "HSE06": 22.1}, "d31_pm_per_V": {"r²SCAN+rVV10": -8.1, "r²SCAN": -7.5, "PBEsol": -10.4, "LDA": -11.0, "HSE06": -8.1}, "d15_pm_per_V": {"r²SCAN+rVV10": -3.7, "r²SCAN": -3.5, "PBEsol": -3.9, "LDA": -4.0, "HSE06": -3.3}, "d33f_pm_per_V": {"r²SCAN+rVV10": 11.99, "r²SCAN": 11.39, "PBEsol": 14.33, "LDA": 14.61, "HSE06": 12.07}, "e31f_C_per_m2": {"r²SCAN+rVV10": -2.21, "r²SCAN": -2.08, "PBEsol": -2.51, "LDA": -2.7, "HSE06": -2.21}, "thickness_coupling_kt2_percent": {"r²SCAN+rVV10": 18.9, "r²SCAN": 17.5, "PBEsol": 21.7, "LDA": 23.1, "HSE06": 19.3}, "C33_GPa": {"r²SCAN+rVV10": 206, "r²SCAN": 209, "PBEsol": 184, "LDA": 189, "HSE06": 205}, "C11_GPa": {"r²SCAN+rVV10": 285, "r²SCAN": 285, "PBEsol": 271, "LDA": 283, "HSE06": 289}, "C12_GPa": {"r²SCAN+rVV10": 145, "r²SCAN": 141, "PBEsol": 142, "LDA": 151, "HSE06": 143}, "C13_GPa": {"r²SCAN+rVV10": 127, "r²SCAN": 124, "PBEsol": 126, "LDA": 134, "HSE06": 127}, "C44_GPa": {"r²SCAN+rVV10": 92, "r²SCAN": 92, "PBEsol": 87, "LDA": 91, "HSE06": 95}, "sound_speed_along_c_km_per_s": {"r²SCAN+rVV10": 8.39, "r²SCAN": 8.39, "PBEsol": 8.06, "LDA": 8.14, "HSE06": 8.38}, "gap_eV": {"r²SCAN+rVV10": 3.22, "r²SCAN": 3.26, "PBEsol": 2.78, "LDA": 2.76, "HSE06": 4.12}, "lattice_constants_A": {"r²SCAN+rVV10": [3.297, 5.04], "r²SCAN": [3.3, 5.058], "PBEsol": [3.304, 5.015], "LDA": [3.279, 4.962], "HSE06": [3.299, 5.039]}, "what_explains_them_in_r²SCAN+rVV10": {"c_over_a": 1.529, "mean_u": 0.3965, "least_and_most_buckling_of_a_column_A": [0.14, 0.66], "volume_per_cation_site_A3": 23.73, "density_g_per_cm3": 3.614, "by_element": {"Al": {"coordination": 4.0, "bond_A": 1.913, "bader_charge_e": 2.49, "born_charge_11_33_e": [2.65, 2.74], "shift_against_N_pm_per_MV_per_cm": 0.3, "shift_against_N_pm_per_percent_of_strain": 1.03}, "Sc": {"coordination": 4.0, "bond_A": 2.085, "bader_charge_e": 1.88, "born_charge_11_33_e": [3.04, 3.29], "shift_against_N_pm_per_MV_per_cm": 0.53, "shift_against_N_pm_per_percent_of_strain": 2.3}, "La": {"coordination": 4.1, "bond_A": 2.335, "bader_charge_e": 1.79, "born_charge_11_33_e": [3.86, 3.77], "shift_against_N_pm_per_MV_per_cm": 0.33, "shift_against_N_pm_per_percent_of_strain": 1.26}, "N": {"coordination": 3.7, "bond_A": 1.957, "bader_charge_e": -2.26, "born_charge_11_33_e": [-2.83, -2.97]}}, "largest_shear_stress_that_the_held_shape_leaves_GPa": 0.8, "effective_polar_frequency_11_33_per_cm": [574, 455], "ions'_part_of_the_permittivity_33": {"linear": 8.96, "between fields of ±1 MV/cm": 8.94}, "with_the_ions_clamped": {"e33_C_per_m2": -0.53, "C33_GPa": 355}, "ions'_part_of_e33_C_per_m2": {"linear": 3.01, "between strains of ±0.5%": 3.01}}}}, "changes": {"from": "AlN with Sc on 33.3% of the cation sites, stress-free", "the wurtzite phase's static permittivity along c": {"r²SCAN+rVV10": 1.42, "r²SCAN": 1.5, "PBEsol": 1.51, "LDA": 1.4, "HSE06": 1.35, "methods_agree_on_the_sign": "yes"}, "the wurtzite phase's e33, in C/m²": {"r²SCAN+rVV10": -0.05, "r²SCAN": -0.03, "PBEsol": -0.05, "LDA": -0.09, "HSE06": -0.06, "methods_agree_on_the_sign": "yes"}, "the wurtzite phase's d33 with its plane clamped, in pm/V": {"r²SCAN+rVV10": -0.07, "r²SCAN": 0.07, "PBEsol": -0.19, "LDA": -0.68, "HSE06": -0.1, "methods_agree_on_the_sign": "no"}, "the wurtzite phase's thickness coupling kt², in %": {"r²SCAN+rVV10": -2.1, "r²SCAN": -1.8, "PBEsol": -2.3, "LDA": -3.3, "HSE06": -2.1, "methods_agree_on_the_sign": "yes"}, "the wurtzite phase's C33, in GPa": {"r²SCAN+rVV10": -3, "r²SCAN": -4, "PBEsol": -1, "LDA": 2, "HSE06": -3, "methods_agree_on_the_sign": "no"}}, "r²SCAN+rVV10_structure_of_the_wurtzite_phase": {"cell_A": [[9.892, 0.0, 0.0], [0.0, 11.422, 0.0], [0.0, 0.0, 10.081]], "fractional_positions": {"Al": "0.9993 0.0113 0.0018; 0.1689 0.2427 0.9992; 0.0015 0.1574 0.2519; 0.9962 0.0029 0.5008; 0.1538 0.2527 0.5043; 0.9984 0.1577 0.7504; 0.1669 0.4105 0.7577; 0.1647 0.9297 0.2516; 0.9957 0.4947 0.5221; 0.9994 0.6687 0.7475; 0.1649 0.9263 0.7539; 0.3359 0.1714 0.2619; 0.5035 0.4107 0.2590; 0.5117 0.2496 0.4993; 0.3404 0.4941 0.0097; 0.5011 0.7490 0.9983; 0.5081 0.9229 0.2574; 0.5122 0.7532 0.5046; 0.5010 0.9136 0.7455; 0.8340 0.2406 0.0123; 0.6653 0.1613 0.2587; 0.6720 0.9966 0.5030; 0.8343 0.2373 0.4958; 0.6730 0.1510 0.7434; 0.6556 0.5018 0.0132; 0.8296 0.9285 0.2542; 0.6684 0.5062 0.4978; 0.8278 0.7529 0.5229; 0.6611 0.6737 0.7535; 0.8392 0.9245 0.7469", "Sc": "0.1648 0.4018 0.2432; 0.0014 0.4925 0.9874; 0.1690 0.7608 0.9777; 0.1668 0.7575 0.5193; 0.3349 0.0017 0.0072; 0.5059 0.2531 0.9986; 0.3358 0.0001 0.4805; 0.3328 0.1659 0.7325; 0.4948 0.4178 0.7411; 0.3402 0.6756 0.2364; 0.3309 0.4960 0.4861; 0.3421 0.6622 0.7509; 0.6694 0.0001 0.9943; 0.8262 0.4063 0.2376; 0.8278 0.7600 0.9753; 0.6627 0.6781 0.2444", "La": "0.9967 0.6795 0.2581; 0.8139 0.3976 0.7509", "N": "0.9975 0.0005 0.1931; 0.1679 0.2255 0.1893; 0.0004 0.1634 0.4399; 0.1447 0.4118 0.4497; 0.0051 0.9985 0.6888; 0.1460 0.2532 0.6929; 0.9990 0.1741 0.9427; 0.1863 0.4044 0.9509; 0.9995 0.4892 0.1885; 0.1829 0.7796 0.1835; 0.9883 0.6616 0.4990; 0.1490 0.9227 0.4376; 0.0147 0.5042 0.7166; 0.1630 0.7603 0.7276; 0.9980 0.6663 0.9431; 0.1564 0.9402 0.9388; 0.3399 0.0076 0.2269; 0.5031 0.2472 0.2097; 0.3315 0.1870 0.4558; 0.5169 0.4103 0.4479; 0.3339 0.9869 0.6912; 0.5224 0.2415 0.6887; 0.3303 0.1706 0.9394; 0.5014 0.4262 0.9481; 0.3441 0.4897 0.2045; 0.5012 0.7732 0.1837; 0.3460 0.6778 0.4533; 0.5196 0.9108 0.4439; 0.3162 0.4903 0.6902; 0.5119 0.7580 0.6912; 0.3451 0.6557 0.9618; 0.4984 0.9042 0.9332; 0.6650 0.0054 0.2035; 0.8331 0.2256 0.1992; 0.6676 0.1596 0.4453; 0.8314 0.4114 0.4694; 0.6664 0.9918 0.6945; 0.8357 0.2078 0.6776; 0.6812 0.1716 0.9312; 0.8132 0.4059 0.9912; 0.6497 0.5006 0.2001; 0.8163 0.7806 0.1784; 0.6750 0.6716 0.4520; 0.8359 0.9156 0.4495; 0.6464 0.5257 0.6814; 0.8294 0.7563 0.7150; 0.6531 0.6583 0.9443; 0.8488 0.9362 0.9308"}}, "run_times": ["one phase's search with PET-MAD, and its r²SCAN+rVV10 relaxations in our DFT code, 2 runs (96 atoms): 175 to 237 s each on 8 vCPUs (AMD EPYC).", "r²SCAN+rVV10 relaxations and responses to fields and strains, for 1 phase, in our DFT code (96 atoms): 1,062 s on 16 vCPUs (AMD EPYC).", "the phases relaxed again in r²SCAN, in our DFT code, with steps from PET-MAD (96 atoms): 79 s on 8 vCPUs (AMD EPYC).", "r²SCAN relaxations and responses to fields and strains, for 1 phase, in our DFT code (96 atoms): 590 s on 16 vCPUs (AMD EPYC).", "the phases relaxed again in PBEsol, in our DFT code, with steps from PET-MAD (96 atoms): 58 s on 8 vCPUs (AMD EPYC).", "PBEsol relaxations and responses to fields and strains, for 1 phase, in our DFT code (96 atoms): 559 s on 16 vCPUs (AMD EPYC).", "the phases relaxed again in LDA, in our DFT code, with steps from PET-MAD (96 atoms): 65 s on 8 vCPUs (AMD EPYC).", "LDA relaxations and responses to fields and strains, for 1 phase, in our DFT code (96 atoms): 452 s on 16 vCPUs (AMD EPYC).", "HSE06 relaxations and responses to fields and strains, for 1 phase, in our DFT code (96 atoms): 142 s on one H200."]}